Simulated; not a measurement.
{"fragment": "COOH", "formula": "CHO2", "covered_by": "F*, 10 in the cell, or 9.9 a nm²", "face": "Rh(111)", "about": "Part of a network of reactions for the thermal atomic layer deposition of Rh on itself. The slab was cut from the crystal at rev-vdW-DF2's lattice (a = 3.811 Å), and is 6.6 Å thick, with its lowest 50% of atoms held. In rev-vdW-DF2's tests of this slab with Cl, CO and an adatom, a finer k-mesh than the energies' moved an energy of adsorption by up to 0.01 eV (0.6%), a wider cell (where the site was the same) by 0.04 eV (2.1%), and more held layers by 0.06 eV (3.0%), where the percentages are of those energies' mean size. The clean slab has no moment in rev-vdW-DF2, but r²SCAN+rVV10 has a magnetic state that is 3 meV an atom lower, which isn't used.", "method": "Plane-wave PAW DFT in our DFT code. rev-vdW-DF2 made the structures and vibrations, from starts that learned potentials proposed, and r²SCAN+rVV10, optB88-vdW and RPBE are single points on those structures. optB88-vdW is close kin to rev-vdW-DF2, so their agreement shows little. RPBE has no dispersion, so it binds large fragments too weakly, to the slab and to each other. A star marks what is adsorbed. Energies are electronic, with no zero-point energy unless they say so. PET-MAD ran with D3 dispersion. The slab is Rh64, with its lowest 32 atoms held, in a cell of 1.01 nm² by 22.5 Å, with a dipole correction. Its k-mesh is 2×2 shifted for structures and 3×3 shifted for energies, which are extrapolated from a Gaussian smearing of 0.2 eV. Each energy had a search for lower electronic states. rev-vdW-DF2's also tested for a magnet, and the other methods have spin only where it found one. In a bond or a structure the slab's atoms are marked (s) and the layer's (l), and z is from the slab's highest atom under the layer alone. Atoms count as bonded within 1.22 times the sum of their covalent radii plus 0.1 Å, and hollows of different stacking aren't told apart. Wavenumbers are with the slab held still, so by the reduced mass the stretch of a bond to one of its atoms is too low, by up to about half where that atom is much the lighter. The layer is held still too, so the stretch of a heavy atom's bond to one of its light atoms can be several times too low. The layer's copies are spectators, and whatever the equation names is added to them. Every structure has that same count, which stay whole on the slab but are arranged anew, and its energy is taken against the layer alone, as its own search arranged it, which needn't be the lowest way. What is added can squeeze the spectators into the rest of a small cell, which can cost more than on a wide face at this coverage. Only a metal atom that is added, bare or in a complex, may bond to spectators, and not if one of its ligands is their like. Any other bond to one counts as another species, and so as another step. Whether such a layer would form, or last at a process's temperature, isn't tested here.", "the_layer_alone_in_rev-vdW-DF2": {"copies_by_their_bonds": {"F to 2 Rh": 4, "F to 1 Rh": 3, "F to 3 Rh": 3}}, "known_errors": ["Against 9 binding energies of H, O and small molecules on Ru, Rh and Ir, derived from measurements, the mean absolute error was 0.33 eV (29% of the mean size) in rev-vdW-DF2, 0.49 (43%) in r²SCAN+rVV10, 0.33 (29%) in optB88-vdW and 0.29 (25%) in RPBE. In rev-vdW-DF2, all of them were too strong. RPBE's error is mostly that of NH₃ and two alkanes, which it binds too weakly or not at all. In rev-vdW-DF2, 7 differences between them of over 0.2 eV (0.61 on average) were 25% off, and 100% had the right sign. So rev-vdW-DF2 missed our pass mark (0.2 eV and 25%, with differences under 50% off and 85% right in sign). Trends between faces are barely tested. No measured case had a halogen, a precursor or a large ligand, or was on Mo or a compound.", "That check is of clean faces. Among spectators only two values were checked, water's binding among O on Ru and CO's barrier to burning among O on Rh (with 0.44 of a layer, against the measured 0.5), and the mean absolute error was 0.18 eV (20% of the mean size) in rev-vdW-DF2, 0.33 (37%) in r²SCAN+rVV10, 0.18 (21%) in optB88-vdW and 0.27 (30%) in RPBE. These are too few for a pass.", "A lower arrangement may exist. A fragment that is no step's reactant has seldom had such a start.", "Of 161 random states and tops on covered faces, a search twice as long from another seed found one lower by over 0.1 eV for 29 (18%), by 1.12 eV at most, and only a higher one for 25. It found one for 1 of the 2 that had none.", "In 14 random cases with no spin in the narrower cells, VASP's r²SCAN+rVV10 gave the saddles' heights over their two ends within 0.008 eV of this program's on average (1.0% of their mean size), and 0.04 eV at worst."], "search": "The learned potential PET-MAD relaxed 72 starts, and then 32 changes to the lowest. Some were set aside, as it bonded to a spectator (27 starts); a spectator rose out of contact with the slab (1 start). Another learned potential relaxed the lowest again. DFT relaxed 5 of the proposed structures.", "reaction": "2 H2O(g) + CH4(g) → COOH* + 3.5 H2(g)", "its_energy_eV": {"covered": {"rev-vdW-DF2": 1.12, "r²SCAN+rVV10": 1.23, "optB88-vdW": 1.05, "RPBE": 2.27, "range": "1.22 eV, 86% of their mean size (0.18 eV without RPBE)", "signs": "agree"}, "clean": {"rev-vdW-DF2": 1.16, "r²SCAN+rVV10": 1.21, "optB88-vdW": 1.09, "RPBE": 2.01}}, "rise_from_the_clean_face_eV": {"rev-vdW-DF2": -0.04, "r²SCAN+rVV10": 0.02, "optB88-vdW": -0.03, "RPBE": 0.27, "range": "0.31 eV, of values near zero (0.06 eV without RPBE)", "signs": "differ, but only by RPBE's"}, "in_rev-vdW-DF2": {"bonded": "O to 1 Rh; C to 1 Rh", "bonded_on_the_clean_face": "O to 1 Rh; C to 1 Rh", "bonds_to_the_slab_Å": {"O1–Rh(s)": [2.11], "C2–Rh(s)": [2.01]}, "own_bonds_Å": {"O1–C2": 1.26, "C2–O3": 1.28, "O3–H4": 1.04}, "bader_charge_e": 0.05, "bader_charges_e": {"O1": -0.98, "C2": 1.45, "O3": -1.08, "H4": 0.66}, "work_function_eV": {"the_layer_alone": 7.8, "with_it": 7.69}, "wavenumbers_cm-1": "95 163 200 298 362 513 699 914 1197 1379 1514 2491", "to_the_nearest_spectators_Å": ["H4–F(l) 1.48", "O3–F(l) 2.98", "C2–F(l) 3.16"], "structure_Å": "O1 0.00 0.00 2.01; C2 0.63 1.09 1.89; O3 0.99 1.79 2.89; H4 1.49 2.66 2.59; Rh(s) -0.34 -0.64 0.02; Rh(s) 0.97 1.64 -0.01; F(l) 2.06 3.88 1.97; F(l) 3.79 1.63 1.88; F(l) -1.68 3.22 1.52"}, "run_times": ["a search for a fragment's layers with the learned potential PET-MAD (88 atoms): 1,709 s on 16 vCPUs (AMD EPYC).", "anneals by molecular dynamics, and relaxations with a learned potential, and not DFT (74 atoms): 104 s on one shared H100.", "relaxations with a learned potential, and not DFT, 2 runs (74 to 78 atoms): 1 s each on one shared H100.", "rev-vdW-DF2 relaxation of a slab in our DFT code, 9 runs (74 to 78 atoms): 43 to 158 s each on 16 vCPUs (AMD EPYC, Intel Xeon).", "rev-vdW-DF2 single point on a slab in our DFT code, with a search for lower electronic states, 3 runs (74 to 78 atoms): 16 to 976 s each on 16 vCPUs (AMD EPYC, Intel Xeon).", "a search for a fragment's poses with the learned potential PET-MAD (68 atoms): 197 s on 16 vCPUs (AMD EPYC).", "a search for a fragment's poses among spectators with the learned potential PET-MAD (78 atoms): 645 s on 16 vCPUs (Intel Xeon).", "r²SCAN+rVV10 single point on a slab in our DFT code, with a search for lower electronic states, 2 runs (74 to 78 atoms): 117 to 150 s each on 16 vCPUs (AMD EPYC).", "optB88-vdW single point on a slab in our DFT code, with a search for lower electronic states, 2 runs (74 to 78 atoms): 38 to 95 s each on 16 vCPUs (AMD EPYC, Intel Xeon).", "RPBE single point on a slab in our DFT code, with a search for lower electronic states, 2 runs (74 to 78 atoms): 30 to 50 s each on 16 vCPUs (AMD EPYC).", "rev-vdW-DF2 force constants of an adsorbate by finite differences in our DFT code (78 atoms): 456 s on 16 vCPUs (AMD EPYC)."]}